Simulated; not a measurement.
{"formula": "AgGaIBr3", "space_group": "P1", "property": "Bader charges", "method": {"name": "r²SCAN+rVV10, with Bader's analysis of the density", "program": "our DFT code", "known_error": "In our tests on over 100 crystals, our DFT code's and VASP's mean charges of an element differed by 0.01 e in the median, and by about 0.3 e at most, in perchlorates, where our DFT code's match a calculation with all the electrons."}, "notes": ["A Bader charge is not an oxidation state: in a salt it's usually smaller, and in an alloy it also counts how the atoms share the space.", "Our own script averages the atoms' charges, and gives any maximum of the density on a bond between two like atoms of a non-metal or metalloid to those atoms.", "The values leave out spin–orbit coupling.", "The remaining notes are on the crystal's structure and ground state.", "r²SCAN+rVV10 puts Cu's and Ag's filled d levels too high, so such a compound's gap is typically 1 to 2 eV too narrow, and can close.", "With spin–orbit coupling a gap in r²SCAN+rVV10 is usually too narrow, so it needn't be nearer the real one than the gap without."], "structure": {"cell": {"a": 6.004, "b": 5.987, "c": 6.795, "alpha": 113.6, "beta": 114.41, "gamma": 91.96}, "sites": [["Ag", "1a", 0, 0, 0], ["Ga", "1a", 0.2577, 0.7558, 0.4979], ["I", "1a", 0.8548, 0.4097, 0.249], ["Br", "1a", 0.1723, 0.1188, 0.7347], ["Br", "1a", 0.3896, 0.852, 0.2535], ["Br", "1a", 0.5792, 0.6228, 0.7349]], "relaxed_in": "r²SCAN+rVV10", "starting_structure": "a calculated one from the Open Quantum Materials Database"}, "values": {"mean_charges_e": {"Ag": 0.45, "Ga": 1.31, "I": -0.31, "Br": -0.48}, "mean_basin_volumes_Å3": {"Ag": 24.7, "Ga": 13.3, "I": 45.8, "Br": 37.8}}, "ground_state": {"method": "r²SCAN+rVV10", "program": "our DFT code", "energy_above_hull_meV_per_atom": 1, "magnetic_order": "none"}, "run_times": {"this_property": ["Our DFT code, r²SCAN+rVV10 single point with Bader charges (6 atoms, 216 k-points): 19 s on 16 vCPUs (Intel Xeon)."]}}